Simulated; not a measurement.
{"formula": "Sr2Pd3AgAl4", "space_group": "P-4m2", "property": "plasma frequency and Fermi velocity", "method": {"name": "r²SCAN", "program": "The DFT code and BoltzTraP2 26.3.1", "known_error": "In our tests on 28 metals, its plasma frequencies missed the measured ones by 13% in the median and were mostly too high, most of all in the magnets Fe and FeSn, at 1.7 and 2.6 times the measured."}, "notes": ["BoltzTraP2 interpolated the bands from 660 irreducible k-points. The sums over the Fermi surface are at 300 K, without spin–orbit coupling. The plasma frequency is Drude's, unscreened. All electrons are taken to have one mean free path λ, which isn't calculated. Correlations that make electrons heavier are left out."], "structure": {"cell": {"a": 4.503, "c": 10.114}, "sites": [["Sr", "2g", 0, 0.5, 0.247], ["Pd", "1a", 0, 0, 0], ["Pd", "2g", 0, 0.5, 0.6239], ["Ag", "1b", 0.5, 0.5, 0], ["Al", "1c", 0.5, 0.5, 0.5], ["Al", "1d", 0, 0, 0.5], ["Al", "2g", 0, 0.5, 0.8754]], "relaxed_in": "r²SCAN", "starting_structure": "a calculated one from the Alexandria database"}, "values": {"plasma_frequency_eV": 4.8, "rms_fermi_velocity_1e5_m_per_s": 5.83, "resistivity_times_mean_free_path_1e-16_ohm_m2": 13.5, "lowest_plasma_frequency_eV": 3.95, "highest_plasma_frequency_eV": 5.17, "resistivity_times_mean_free_path_along_best_axis_1e-16_ohm_m2": 11.2, "resistivity_times_mean_free_path_along_worst_axis_1e-16_ohm_m2": 22.8}, "ground_state": {"method": "r²SCAN", "program": "dft", "energy_above_hull_meV_per_atom": 62, "magnetic_order": "none"}, "notes_on_the_results": {"notes": ["The plasma frequency is 5.17 eV in the ab plane and 3.95 along c, with a root mean square of 4.80. On their own k-mesh, these sums have 0.53 states per eV and atom at the Fermi level.", "The resistivity times λ is 11.2 × 10⁻¹⁶ Ω m² in the ab plane and 22.8 along c, with a harmonic mean of 13.5."]}, "run_times": {"this_property": ["r²SCAN single point with band energies (10 atoms, 216 k-points, bands at 50 k-points): 29 s on 4 vCPUs (AMD EPYC).", "r²SCAN single point with band energies, 6 runs (10 atoms, 216 k-points): from 13 s (bands at 115 k-points) to 30 s (bands at 320 k-points) on 16 vCPUs (AMD EPYC), summing to 2.4 min.", "BoltzTraP2, band interpolation and Boltzmann transport, 4 runs (10 atoms, 10 bands): from 8 s (115 irreducible k-points) to 11 s (660 irreducible k-points) on 4 vCPUs (AMD EPYC), summing to 38 s.", "Together these used 43 vCPU-minutes."]}}